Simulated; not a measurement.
{"formula": "Zn2In2Sn", "space_group": "P4/mbm", "property": "plasma frequency and Fermi velocity", "method": {"name": "r²SCAN", "program": "The DFT code and BoltzTraP2 26.3.1", "known_error": "In our tests on 28 metals, its plasma frequencies missed the measured ones by 13% in the median and were mostly too high, most of all in the magnets Fe and FeSn, at 1.7 and 2.6 times the measured."}, "notes": ["BoltzTraP2 interpolated the bands from 4095 irreducible k-points. The sums over the Fermi surface are at 300 K, without spin–orbit coupling. The plasma frequency is Drude's, unscreened. All electrons are taken to have one mean free path λ, which isn't calculated. Correlations that make electrons heavier are left out.", "The remaining notes are on the crystal's structure and ground state.", "r²SCAN puts grey tin, the reference for Sn, about 0.1 eV per atom too far below white tin, the metal (against the real difference in Mehl et al., arXiv:2010.07168). So a metal's formation energy can be about 0.1 eV too high for each Sn atom, as our fit to measured intermetallics also finds, with a wide scatter. That changes its energy above the hull only where elemental Sn is a competing phase."], "structure": {"cell": {"a": 7.274, "c": 4.176}, "sites": [["Zn", "4g", 0.1225, 0.6225, 0], ["In", "4h", 0.3235, 0.8235, 0.5], ["Sn", "2a", 0, 0, 0]], "relaxed_in": "r²SCAN", "starting_structure": "a calculated one from the Alexandria database"}, "values": {"plasma_frequency_eV": 8.23, "rms_fermi_velocity_1e5_m_per_s": 11.5, "resistivity_times_mean_free_path_1e-16_ohm_m2": 8.86, "lowest_plasma_frequency_eV": 7.85, "highest_plasma_frequency_eV": 8.42, "resistivity_times_mean_free_path_along_best_axis_1e-16_ohm_m2": 8.42, "resistivity_times_mean_free_path_along_worst_axis_1e-16_ohm_m2": 9.89}, "ground_state": {"method": "r²SCAN", "program": "dft", "energy_above_hull_meV_per_atom": 125, "magnetic_order": "none"}, "notes_on_the_results": {"notes": ["The plasma frequency is 8.42 eV in the ab plane and 7.85 along c, with a root mean square of 8.23. On their own k-mesh, these sums have 0.44 states per eV and atom at the Fermi level.", "The resistivity times λ is 8.42 × 10⁻¹⁶ Ω m² in the ab plane and 9.89 along c, with a harmonic mean of 8.86."]}, "run_times": {"this_property": ["r²SCAN single point with band energies (10 atoms, 192 k-points, bands at 48 k-points): 17 s on 4 vCPUs (AMD EPYC).", "r²SCAN single point with band energies, 11 runs (10 atoms, 192 k-points): from 11 s (bands at 240 k-points) to 45 s (bands at 2,047 k-points) on 16 vCPUs, summing to 4.3 min.", "BoltzTraP2, band interpolation and Boltzmann transport, 5 runs (10 atoms, 8 bands): from 17 s (48 irreducible k-points) to 29 s (1,555 irreducible k-points) on 4 vCPUs (AMD EPYC), summing to 98 s.", "BoltzTraP2, band interpolation and Boltzmann transport (10 atoms, 8 bands, 4,095 irreducible k-points): 2.5 min on 32 vCPUs (AMD EPYC).", "Together these used 2.6 vCPU-hours."]}}